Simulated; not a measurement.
{"formula": "NaTlSnBr6", "space_group": "P-31c", "property": "effective masses", "method": {"name": "r²SCAN+rVV10 without spin–orbit coupling or phonons, as the bare bands' conductivity masses, averaged over each edge's carriers at 300 K", "program": "The DFT code and BoltzTraP2 26.3.1", "known_error": "In our tests against HSE06 with spin–orbit coupling, r²SCAN's mean masses were 8% off for the electrons of 12 semiconductors and 13% off for the holes of nine, which were mostly too light."}, "notes": ["A carrier's mass is the harmonic mean over directions.", "The distance to the next band is the least at one k-point, among the states within 0.1 eV of the edge.", "Spin–orbit coupling on its heavy atoms can change the masses markedly.", "Coordinates of k are in the reciprocal axes of the conventional cell.", "The remaining notes are on the crystal's structure and ground state.", "Without spin–orbit coupling, the gap in r²SCAN+rVV10 of a halide of Tl or Pb is typically about 10% too narrow."], "caution": "Some of these results are doubtful; see the notes after them.", "structure": {"cell": {"a": 7.278, "c": 13.369}, "sites": [["Na", "2c", "1/3", "2/3", 0.25], ["Tl", "2b", 0, 0, 0], ["Sn", "2d", "2/3", "1/3", 0.25], ["Br", "12i", 0.0313, 0.3837, 0.6349]], "relaxed_in": "r²SCAN+rVV10", "starting_structure": "a calculated one from the Alexandria database"}, "values": {"electron_mass_mₑ": 1.8, "electron_masses_by_direction_mₑ": {"in the ab plane": 1.7, "along c": 1.9}, "electron_density_of_states_mass_mₑ": 3.5, "effective_density_of_conduction_states_at_300_K_per_cm3": 1.6e+20, "conduction_bottom_at": "M", "distance_to_the_next_conduction_band_eV": 0.0, "hole_mass_mₑ": 1.2, "hole_masses_by_direction_mₑ": {"in the ab plane": 1.8, "along c": 0.74}, "hole_density_of_states_mass_mₑ": 2.3, "effective_density_of_valence_states_at_300_K_per_cm3": 9e+19, "valence_top_at": "Γ", "distance_to_the_next_valence_band_eV": 0.26}, "ground_state": {"method": "r²SCAN+rVV10", "program": "dft", "energy_above_hull_meV_per_atom": 50, "magnetic_order": "none"}, "notes_on_the_results": {"notes": ["HSE06 puts the valence top near k = (0.33, 0.33, 0.35), so the holes' masses may differ from these."]}, "run_times": {"this_property": ["r²SCAN+rVV10 single point with band energies, 6 runs (18 atoms, 32 k-points): from 14 s (bands at 17 k-points) to 65 s (bands at 320 k-points) on 16 vCPUs (Intel Xeon), summing to 3.1 min.", "BoltzTraP2, band interpolation and Boltzmann transport (18 atoms, 4 bands, 515 irreducible k-points): 9 s on 4 vCPUs (AMD EPYC).", "Together these used 51 vCPU-minutes."]}}